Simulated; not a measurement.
{"formula": "Cs2Na12S7", "space_group": "P-3", "property": "Bader charges", "method": {"name": "r²SCAN, with Bader's analysis of the density", "program": "our DFT code", "known_error": "In our tests on over 100 crystals, our DFT code's and VASP's mean charges of an element differed by 0.01 e in the median, and by about 0.3 e at most, in perchlorates, where our DFT code's match a calculation with all the electrons."}, "notes": ["A Bader charge is not an oxidation state: in a salt it's usually smaller, and in an alloy it also counts how the atoms share the space.", "Our own script averages the atoms' charges, and gives any maximum of the density on a bond between two like atoms of a non-metal or metalloid to those atoms.", "The remaining notes are on the crystal's structure and ground state.", "The gap in r²SCAN is typically 20 to 30% too narrow, by our tests."], "structure": {"cell": {"a": 11.352, "c": 4.501}, "sites": [["Cs", "2d", "1/3", "2/3", 0.2468], ["Na", "6g", 0.0592, 0.4348, 0.7511], ["Na", "6g", 0.1159, 0.2499, 0.245], ["S", "1a", 0, 0, 0], ["S", "6g", 0.1041, 0.7031, 0.7435]], "relaxed_in": "r²SCAN", "starting_structure": "a calculated one from the Alexandria database"}, "values": {"mean_charges_e": {"Cs": 0.73, "Na": 0.83, "S": -1.63}, "mean_basin_volumes_Å3": {"Cs": 37.9, "Na": 10.2, "S": 43.5}}, "ground_state": {"method": "r²SCAN", "program": "our DFT code", "energy_above_hull_meV_per_atom": 27, "magnetic_order": "none"}, "run_times": {"this_property": ["Our DFT code, r²SCAN single point with Bader charges (21 atoms, 81 k-points): 19 s on 16 vCPUs (Intel Xeon)."]}}